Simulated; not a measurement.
{"formula": "C5H6N4O4", "space_group": "P2_1/c", "property": "relaxed structure and formation energy", "method": {"name": "r²SCAN+rVV10", "program": "dft", "known_error": "On molecular and organic crystals with hydrogen in our tests, none with a Hubbard U, it put 14 formation energies 0.1 eV per atom below their measured enthalpies, and made volumes 5% too small, on average. Its competing phases and elements may have used any of our builds. Put on one zero, their energies agreed within 0.13 meV per atom in nine of ten, but about one magnetic run in fifty ended in another state."}, "notes": ["The hull is built from a list of measured and predicted phases of these elements, in the same method. Most of those were relaxed by a learned potential and then loosely by DFT, which in a few left the potential's cell as it was.", "The formation energy leaves out zero-point energy, which matters with so much hydrogen, and in our tests those of compounds rich in N–H bonds lay 0.06 to 0.19 eV per atom below their measured enthalpies.", "The cohesive energy is relative to free atoms, and not to free molecules.", "An organic compound can lie far above the hull and still keep, since its bonds change only over high barriers.", "The groups are judged by their atoms' distances, and leave out bonds to metals.", "A label such as C1 counts that element's sites, in the structure's order.", "The formation energy is relative to graphite, H₂ molecules, O₂ molecules and N₂ molecules.", "Our list of phases has no other structure of this formula, so none was compared.", "In a crystal of molecules, the gap in r²SCAN+rVV10 was typically 35 to 45% narrower than by G₀W₀ in our tests."], "values": {"formation_energy_eV_per_atom": -0.088, "energy_above_hull_meV_per_atom": 575, "cohesive_energy_eV_per_atom": 4.46, "band_gap_eV": 3.47, "gap_is_direct": false, "least_direct_gap_eV": 3.5, "density_g_per_cm3": 1.71, "volume_Å3_per_atom": 9.54, "magnetic_order": "none", "covalent_groups_of_non_metals_per_formula_unit": {"C5H6N": 1, "N3O4": 1}, "dimensions_of_bonding": 0, "is_polar": false, "nearest_neighbours_Å": {"H–N": 1.04, "C–H": 1.08, "O–N": 1.22, "N–N": 1.37}, "neighbours": {"C1, C2 and C3": "1 H at 1.08 Å and 2 C at 1.38 to 1.39 Å (C–C–C 119 to 120°)", "C4 and C5": "1 H at 1.08 Å, 1 N at 1.34 Å and 1 C at 1.38 Å (N–C–C 119 to 120°)", "H1, H2, H3, H4 and H5": "1 C at 1.08 Å", "H6": "1 N at 1.04 Å, facing 1 N at 1.76 Å (N–H···N 170°)", "O1, O2, O3 and O4": "1 N at 1.22 to 1.24 Å", "N1": "1 H at 1.04 Å and 2 C at 1.34 Å (C–N–C 123°)", "N2 and N4": "2 O at 1.22 to 1.24 Å (123 to 124° apart) and 1 N at 1.37 to 1.38 Å", "N3": "2 N at 1.37 and 1.38 Å (119° apart)"}, "lowest_mixture_of_other_formulas": [{"formula": "NH4HCO3", "space_group": "Pccn", "share_of_atoms": 0.526, "formation_energy_eV_per_atom": -0.965, "structure_is_from": "the Materials Project"}, {"formula": "C3H3O3N3", "space_group": "C2/c", "share_of_atoms": 0.21, "formation_energy_eV_per_atom": -0.711, "structure_is_from": "the Materials Project"}, {"formula": "C", "share_of_atoms": 0.158}, {"formula": "N2", "space_group": "P4_2/mnm", "share_of_atoms": 0.105, "formation_energy_eV_per_atom": -0.047, "structure_is_from": "the Materials Project"}], "energy_above_that_mixture_meV_per_atom": 575}, "measured": ["Measured at 200 K: a = 3.701 Å, b = 14.455 Å, c = 14.812 Å and β = 100.15° (Acta Crystallographica C, 2008; COD 2016417). The relaxed volume is 7.1% smaller. In the measured cell, the relaxed fractional coordinates put every atom but H within 0.19 Å of its measured place, and every H within 0.30 Å. A measured place of H is often rough, above all where it was found with X-rays, which hardly see H and put it too near the atom that it is bonded to.", "Measured: volume 10.26 Å³/atom (200 K, diffraction)."], "structure": {"cell": {"a": 3.604, "b": 14.109, "c": 14.616, "beta": 102.8}, "sites": [["C", "4e", 0.0174, 0.2435, 0.0512], ["C", "4e", 0.0157, 0.1328, 0.4374], ["C", "4e", 0.036, 0.662, 0.9754], ["C", "4e", 0.1229, 0.1803, 0.9897], ["C", "4e", 0.1219, 0.1987, 0.3782], ["H", "4e", 0.0307, 0.5604, 0.0862], ["H", "4e", 0.0256, 0.7187, 0.382], ["H", "4e", 0.1241, 0.6119, 0.9281], ["H", "4e", 0.1702, 0.1055, 0.0033], ["H", "4e", 0.169, 0.1818, 0.3095], ["H", "4e", 0.2552, 0.1605, 0.8623], ["O", "4e", 0.222, 0.5307, 0.3993], ["O", "4e", 0.3757, 0.667, 0.7821], ["O", "4e", 0.3758, 0.5201, 0.8267], ["O", "4e", 0.4446, 0.5977, 0.2891], ["N", "4e", 0.1714, 0.2108, 0.9061], ["N", "4e", 0.3639, 0.5275, 0.3295], ["N", "4e", 0.4242, 0.065, 0.8059], ["N", "4e", 0.4349, 0.5816, 0.772]], "relaxed_in": "r²SCAN+rVV10", "before_relaxation": {"source": "a measured one from the Crystallography Open Database", "space_group": "P2_1/c", "cell": {"a": 3.701, "b": 14.455, "c": 14.812, "beta": 100.15}, "sites": [["C", "4e", 0.005, 0.2441, 0.0435], ["C", "4e", 0.0108, 0.1415, 0.4284], ["C", "4e", 0.0448, 0.6664, 0.9854], ["C", "4e", 0.1086, 0.1797, 0.9859], ["C", "4e", 0.1175, 0.2078, 0.3738], ["H", "4e", 0.0247, 0.5795, 0.0923], ["H", "4e", 0.0322, 0.7269, 0.3969], ["H", "4e", 0.118, 0.6211, 0.9458], ["H", "4e", 0.1423, 0.117, 0.0048], ["H", "4e", 0.1603, 0.192, 0.3143], ["H", "4e", 0.2296, 0.1636, 0.866], ["O", "4e", 0.2568, 0.5338, 0.3971], ["O", "4e", 0.3936, 0.6648, 0.7867], ["O", "4e", 0.4027, 0.5233, 0.8329], ["O", "4e", 0.4749, 0.5941, 0.2849], ["N", "4e", 0.1622, 0.2055, 0.9028], ["N", "4e", 0.3878, 0.5275, 0.3264], ["N", "4e", 0.4289, 0.0644, 0.8036], ["N", "4e", 0.4492, 0.5817, 0.7771]]}}, "notes_on_the_results": {"notes": ["DFT reaches this structure both by itself and after a learned potential has taken the relaxation's first steps. No distortion of lower symmetry was looked for, except any that an order of spins or orbitals brings, so the crystal may be unstable against one.", "Its volume ends 7% smaller than in the measured structure from which it began. The calculation leaves out thermal and zero-point expansion.", "The strongest bonds, judged by their lengths, form separate C₅H₆N and N₃O₄ groups, and the shortest contact between those is H–N at 1.76 Å. Between atoms other than H it is N–N at 2.79 Å.", "No moments survive from a start with parallel spins.", "The band gap is indirect, from Γ to the zone-boundary point k = (0.5, 0, 0). The least direct gap lies at the zone-boundary point k = (0.5, 0, 0). Here k is in the reciprocal axes of the conventional cell."]}, "run_times": {"relaxation_and_ground_state": ["The learned potential PET-MAD, first guess at the structure, which DFT may not use (76 atoms): 40 s on 4 vCPUs (AMD EPYC).", "r²SCAN+rVV10 single point, 2 runs (76 atoms, 12 k-points, spin-polarised): 12 to 19 s each on 16 vCPUs.", "r²SCAN+rVV10 relaxation, 4 runs (76 atoms): from 23 s (8 k-points, 9 steps) to 1.9 min (12 k-points, 16 steps) on 16 vCPUs, summing to 3.4 min.", "r²SCAN+rVV10 single point with band energies, 2 runs (76 atoms, 20 k-points): 23 s (bands at 10 k-points) and 26 s (bands at 29 k-points) on 16 vCPUs (Intel Xeon).", "Together these used 78 vCPU-minutes."]}}